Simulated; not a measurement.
{"formula": "ScCu2Zn", "space_group": "Fm-3m", "property": "optical response and colour of a metal", "method": {"name": "r²SCAN", "program": "dft", "known_error": "In our tests on 21 metals, its reflectance near 633 nm missed the measured one by 4 percentage points in the median, but by 19 to 28 in copper, TiN and AuAl₂, and in an earlier test by 38 in VN."}, "notes": ["The spectrum is that of independent particles, without local fields or spin–orbit coupling. The free electrons' damping isn't calculated, but taken as 0.1 eV. The transitions between bands are smeared by 0.1 eV, and their lifetimes, which would smooth peaks and dips, are left out.", "A reflectance is a flat surface's at normal incidence, and the colour is that of its mirror reflection in daylight. They and ε are means over polarisations. The film is free-standing and has that mean ε, and the sunlight is AM1.5G. The sphere is far smaller than the wavelength, and a value for a range is a mean over photon energy. The dip is the lowest clear local minimum from 390 to 750 nm, and its place is only rough.", "r²SCAN puts the filled d bands of Cu too high, so any transitions from them begin too low, in a true metal by some tenths of an eV.", "The lowest plasmon is taken as the first energy at which ε₁ rises through zero with an ε₂ under 2, or under 5 if that zero is sharp. The strongest peak of energy loss can lie far higher. Over 8 eV ε₁ often grazes zero, so the plasmon can be many eV wide, and another zero could have counted. Its energy hasn't been tested against measurement."], "values": {"unscreened_plasma_energy_of_free_electrons_eV": 5.66, "lowest_plasmon_eV": 13.49, "interband_onset_eV": null, "reflectance_percent": {"450 nm": 32, "550 nm": 54, "633 nm": 71, "650 nm": 71}, "permittivity_at_633_nm": {"ε1": -10, "ε2": 8.3}, "dip_in_reflectance": {"wavelength_nm": 490, "reflectance_percent": 30}, "interband_ε2": {"0.5 eV": 77, "0.75 eV": 38, "1 eV": 30, "1.25 eV": 22, "1.5 eV": 14, "2 eV": 7.1, "3 eV": 8.1, "5 eV": 10}, "plasmonic_quality_−ε1/ε2_at_633_nm": 1.2, "colour_CIELAB": {"L*": 79, "a*": 13, "b*": 26, "C*": 29}, "sunlight_absorbed_by_an_opaque_piece_percent": 34, "daylight_through_a_10_nm_film_percent": 55, "absorption_of_a_small_sphere_in_water_um2_per_um3": {"400 to 700 nm": 28, "700 to 1350 nm": 4.3}, "mean_interband_ε2_from_800_to_2500_nm": 31}, "structure": {"cell": {"a": 6.129}, "sites": [["Sc", "4a", 0, 0, 0], ["Cu", "8c", 0.25, 0.25, 0.25], ["Zn", "4b", 0.5, 0.5, 0.5]], "relaxed_in": "r²SCAN", "starting_structure": "a calculated one from the Materials Project"}, "ground_state": {"method": "r²SCAN", "program": "dft", "energy_above_hull_meV_per_atom": 26, "magnetic_order": "none"}, "notes_on_the_results": {"notes": ["The mean ε₁ first rises through zero at 2.45 eV, but with an ε₂ of 5.1 that is too damped to count as a plasmon. The lowest zero that is sharp, or has little loss, is the plasmon at 13.49 eV.", "Up to 8 eV, the mean ε₂ of the transitions between bands has a local peak of 12 at 4.6 eV. It is already over 1 at 0.3 eV, the lowest energy that is looked at, so no onset is given. A clear window, in which it stays under 1 just above the plasmon, is looked for only where the plasmon lies under 5 eV.", "Between 0.5 and 5 eV, a small sphere of it in water absorbs with its most prominent peak at 2.28 eV, where its cross-section for each volume is 55 μm² per μm³ and ε is −3.2 + 4.4i. The sphere's plasmon needs ε₁ near −3.5 and a small ε₂."]}, "run_times": {"this_property": ["r²SCAN single point with independent-particle optics (4 atoms, 1,024 k-points, 56 bands, k·p interpolation between the k-points): 21 s on 4 vCPUs (AMD EPYC)."]}}